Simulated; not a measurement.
{"formula": "Sr2Sn3Ge", "space_group": "Imm2", "property": "electric field gradients and quadrupole couplings", "method": {"name": "r²SCAN", "program": "dft", "known_error": "In our tests on 74 crystals, 83 quadrupole couplings of various elements lay typically 10% from the measured ones, and within 25% four times in five, though small ones can be far off."}, "notes": ["The gradients are for atoms at rest. Vzz is the tensor's principal value of largest size. A coupling is the size of eQVzz/h, for the isotope's tabulated quadrupole moment Q (Stone, IAEA, INDC(NDS)-0833, 2021). A site's number counts its element's sites in the structure's order.", "Spin–orbit coupling is left out, which can move the gradients at and beside Sn. In our tests it moved some heavy elements' by next to nothing, and Bi's in Bi₂Se₃ by over half."], "caution": "Some of these results are doubtful; see the notes after them.", "structure": {"cell": {"a": 4.422, "b": 9.331, "c": 9.198}, "sites": [["Sr", "4d", 0, 0.2478, 0], ["Sn", "2a", 0, 0, 0.3198], ["Sn", "2a", 0, 0, 0.6496], ["Sn", "2b", 0, 0.5, 0.3429], ["Ge", "2b", 0, 0.5, 0.6478]], "relaxed_in": "r²SCAN", "starting_structure": "a calculated one from the Alexandria database"}, "values": {"sites": {"Sr": {"Vzz_1e21_V_per_m2": 2.51, "asymmetry": 0.98, "isotope": "87Sr", "quadrupole_coupling_size_MHz": 18.5, "highest_NQR_line_MHz": 2.83}, "Sn1": {"Vzz_1e21_V_per_m2": 10.2, "asymmetry": 0.8}, "Sn2": {"Vzz_1e21_V_per_m2": 14.4, "asymmetry": 0.53}, "Sn3": {"Vzz_1e21_V_per_m2": 11.5, "asymmetry": 0.08}, "Ge": {"Vzz_1e21_V_per_m2": 7.74, "asymmetry": 0.37, "Vzz_axis": "along c (towards a neighbouring Sn)", "isotope": "73Ge", "quadrupole_coupling_size_MHz": 36.7, "highest_NQR_line_MHz": 6.04}}}, "ground_state": {"method": "r²SCAN", "program": "dft", "energy_above_hull_meV_per_atom": 119, "magnetic_order": "none"}, "notes_on_the_results": {"notes": ["By Löwdin's projections, Ge's p orbital along the axis of Vzz holds 0.83 electrons, and the two across it 1.01 each on average. These counts move charge from anions to cations, so they compare only between sites with like neighbours, and to about 0.03 electron. In our tests an imbalance of under 0.2 electron followed the gradient poorly.", "At Sr, Sn1, Sn2 and Sn3, a coarser mesh of k-points may change the gradient by up to a quarter, or by 0.04 × 10²¹ V/m² where it is small.", "Where the asymmetry is near 1, Vzz's sign and axis say little.", "The remaining notes are on the crystal's structure and ground state.", "The crystal's relaxation began in space group Cm with 6 atoms in the primitive cell, and ended within 0.03 Å of the higher symmetry of space group Imm2."]}, "run_times": {"this_property": ["r²SCAN single point with electric field gradients, 2 runs (6 atoms): 22 s (1,029 k-points) and 55 s (2,187 k-points) on 16 vCPUs (Intel Xeon).", "r²SCAN single point (6 atoms, 540 k-points): 1.7 min on 4 vCPUs (Intel Xeon).", "Together these used 27 vCPU-minutes."]}}